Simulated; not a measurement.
{"series": "added F, on Ru(0001), with a quarter layer of O in hcp hollows (2×2)", "what_changes": "the coverage", "about": "These values are gathered from the members' own records, and the series may have further members that aren't given here. A pair of members is compared in the methods that have both. The methods disagree on it if two put it in opposite orders, each by more than any stated margin, and it's otherwise too close to tell if one is within that margin. Signs are counted likewise. A percentage is null where the mean size is within the margin. Agreement between methods doesn't show that they're right.", "quantities": [{"quantity": "the mean energy of 1/2 F₂(g) → F(surface), in eV", "methods_and_checks": ["r²SCAN+rVV10, on the lowest structures that a search on learned potentials and DFT's relaxations found. A mean or a change counts from the starting surface. RPBE and rev-vdW-DF2 are single points on the r²SCAN+rVV10 structures and lattice, and of those only rev-vdW-DF2 has dispersion. The cell keeps the untreated lattice, so a modified layer can be strained. Energies have no zero-point, thermal or spin–orbit terms, and none is a barrier. Against measurements, r²SCAN+rVV10 overbound atoms on metals by a mean 12% of their bonds (28% for halogens), where RPBE erred by 5%, and its shifts of levels were off by 38%. Both missed our marks."], "members": [{"member": "4.0 per nm², or 1/4 for each (1×1) cell of the unreconstructed face", "note": "The added atoms lie on the surface, and break none of its back bonds.", "r²SCAN+rVV10": -3.18, "RPBE": -2.65, "rev-vdW-DF2": -2.97}, {"member": "7.9 per nm², or 1/2 for each (1×1) cell of the unreconstructed face", "note": "The added atoms lie on the surface, and break none of its back bonds.", "r²SCAN+rVV10": -3.14, "RPBE": -2.52, "rev-vdW-DF2": -2.9}, {"member": "11.9 per nm², or 3/4 for each (1×1) cell of the unreconstructed face", "note": "Back bonds broken in the cell: 11. Added atoms that lie beneath a neighbour: 2. The starting surface's adsorbed O counts among its own atoms, so an O's hop to another site also breaks back bonds. Atoms other than H, N, O, S and halogens that lie over 1.2 Å from the starting places that they best match: 1 Ru (up to 6.9 Å; 1 lifted by over 1.5 Å, and at most 3.2). New bonds among the surface's own atoms: 1 Ru–O.", "r²SCAN+rVV10": -2.81, "RPBE": -2.28, "rev-vdW-DF2": -2.57}, {"member": "15.9 per nm², or 1 for each (1×1) cell of the unreconstructed face", "note": "Back bonds broken in the cell: 20. Added atoms that lie beneath a neighbour: 4. The starting surface's adsorbed O counts among its own atoms, so an O's hop to another site also breaks back bonds. Atoms other than H, N, O, S and halogens that lie over 1.2 Å from the starting places that they best match: 2 Ru (up to 5.3 Å; 2 lifted by over 1.5 Å, and at most 3.3). New bonds among the surface's own atoms: 4 Ru–O.", "r²SCAN+rVV10": -2.65, "RPBE": -2.1, "rev-vdW-DF2": -2.41}, {"member": "23.8 per nm², or 3/2 for each (1×1) cell of the unreconstructed face", "note": "Back bonds broken in the cell: 38. Added atoms that lie beneath a neighbour: 8. The starting surface's adsorbed O counts among its own atoms, so an O's hop to another site also breaks back bonds. Atoms other than H, N, O, S and halogens that lie over 1.2 Å from the starting places that they best match: 4 Ru (up to 5.2 Å; 4 lifted by over 1.5 Å, and at most 3.8). New bonds among the surface's own atoms: 2 Ru–O.", "r²SCAN+rVV10": -2.59, "RPBE": -2.08, "rev-vdW-DF2": -2.34}], "agreement": {"margin": 0.03, "all methods": {"on_each_member's_sign": {"agree": 5, "disagree": 0}, "on_each_pair's_order": {"agree": 9, "disagree": 0, "too_close_to_tell": 1}}, "RPBE against r²SCAN+rVV10": {"on_each_member's_sign": {"agree": 5, "disagree": 0}, "on_each_pair's_order": {"agree": 9, "disagree": 0, "too_close_to_tell": 1}, "mean_difference": 0.548, "mean_absolute_difference_as_percent_of_the_mean_size": 19.1, "mean_absolute_difference_in_changes_between_members_as_percent_of_their_mean_size": 14.4}, "rev-vdW-DF2 against r²SCAN+rVV10": {"on_each_member's_sign": {"agree": 5, "disagree": 0}, "on_each_pair's_order": {"agree": 10, "disagree": 0}, "mean_difference": 0.236, "mean_absolute_difference_as_percent_of_the_mean_size": 8.2, "mean_absolute_difference_in_changes_between_members_as_percent_of_their_mean_size": 4.8}}}, {"quantity": "the change of the work function, in eV", "methods_and_checks": [{"for": ["4.0 per nm², or 1/4 for each (1×1) cell of the unreconstructed face", "7.9 per nm², or 1/2 for each (1×1) cell of the unreconstructed face"], "about": "r²SCAN+rVV10, on the lowest structures that a search on learned potentials and DFT's relaxations found. A mean or a change counts from the starting surface. RPBE and rev-vdW-DF2 are single points on the r²SCAN+rVV10 structures and lattice, and of those only rev-vdW-DF2 has dispersion. The cell keeps the untreated lattice, so a modified layer can be strained. Energies have no zero-point, thermal or spin–orbit terms, and none is a barrier. Against measurements, r²SCAN+rVV10 overbound atoms on metals by a mean 12% of their bonds (28% for halogens), where RPBE erred by 5%, and its shifts of levels were off by 38%. Both missed our marks."}, {"for": ["11.9 per nm², or 3/4 for each (1×1) cell of the unreconstructed face", "15.9 per nm², or 1 for each (1×1) cell of the unreconstructed face", "23.8 per nm², or 3/2 for each (1×1) cell of the unreconstructed face"], "about": "r²SCAN+rVV10, on the lowest structures that a search on learned potentials and DFT's relaxations found. A mean or a change counts from the starting surface. RPBE and rev-vdW-DF2 are single points on the r²SCAN+rVV10 structures and lattice, and of those only rev-vdW-DF2 has dispersion. The cell keeps the untreated lattice, so a modified layer can be strained. Energies have no zero-point, thermal or spin–orbit terms, and none is a barrier. Against measurements, r²SCAN+rVV10 overbound atoms on metals by a mean 12% of their bonds (28% for halogens), where RPBE erred by 5%, and its shifts of levels were off by 38%. Both missed our marks. A rebuilt layer's shift of levels depends on the structure that its search ended in, which all the methods share. In 76 such layers a second search moved it by a mean 22% (0.24 eV) in r²SCAN+rVV10, and by up to 2 eV, with a change of sign. It moved 78 plain overlayers' shifts by a mean 4%, and seven of those by 0.05 to 0.5 eV."}], "members": [{"member": "4.0 per nm², or 1/4 for each (1×1) cell of the unreconstructed face", "r²SCAN+rVV10": 1.49, "RPBE": 1.41, "rev-vdW-DF2": 1.37}, {"member": "7.9 per nm², or 1/2 for each (1×1) cell of the unreconstructed face", "r²SCAN+rVV10": 2.07, "RPBE": 1.91, "rev-vdW-DF2": 1.85}, {"member": "11.9 per nm², or 3/4 for each (1×1) cell of the unreconstructed face", "r²SCAN+rVV10": 2.53, "RPBE": 2.38, "rev-vdW-DF2": 2.29}, {"member": "15.9 per nm², or 1 for each (1×1) cell of the unreconstructed face", "r²SCAN+rVV10": 2.67, "RPBE": 2.49, "rev-vdW-DF2": 2.38}, {"member": "23.8 per nm², or 3/2 for each (1×1) cell of the unreconstructed face", "r²SCAN+rVV10": 2.28, "RPBE": 2.26, "rev-vdW-DF2": 2.17}], "agreement": {"margin": 0.03, "all methods": {"on_each_member's_sign": {"agree": 5, "disagree": 0}, "on_each_pair's_order": {"agree": 10, "disagree": 0}}, "RPBE against r²SCAN+rVV10": {"on_each_member's_sign": {"agree": 5, "disagree": 0}, "on_each_pair's_order": {"agree": 10, "disagree": 0}, "mean_difference": -0.118, "mean_absolute_difference_as_percent_of_the_mean_size": 5.3, "mean_absolute_difference_in_changes_between_members_as_percent_of_their_mean_size": 14.2}, "rev-vdW-DF2 against r²SCAN+rVV10": {"on_each_member's_sign": {"agree": 5, "disagree": 0}, "on_each_pair's_order": {"agree": 10, "disagree": 0}, "mean_difference": -0.196, "mean_absolute_difference_as_percent_of_the_mean_size": 8.9, "mean_absolute_difference_in_changes_between_members_as_percent_of_their_mean_size": 17.0}}}, {"quantity": "the energy to take off RuF(g), in eV", "methods_and_checks": ["r²SCAN+rVV10. Each value is one local removal from the lowest structure that a search found, with ligands from within 5 Å. What stays behind was only relaxed, so a value is an upper bound, and can jump by several eV between members with the atom that was within reach and how well its hole heals. All the methods share those structures, so their agreement doesn't make such a jump a trend in etching. None has been checked against a measurement. RPBE and rev-vdW-DF2 are single points on the r²SCAN+rVV10 structures and lattice, and of those only rev-vdW-DF2 has dispersion. The cell keeps the untreated lattice, so a modified layer can be strained. Energies have no zero-point, thermal or spin–orbit terms, and none is a barrier."], "members": [{"member": "4.0 per nm², or 1/4 for each (1×1) cell of the unreconstructed face", "note": "Bonds cut: 9 Ru–Ru. It had 1 of its 1 ligand already.", "r²SCAN+rVV10": 7.44, "RPBE": 6.06, "rev-vdW-DF2": 7.6}, {"member": "7.9 per nm², or 1/2 for each (1×1) cell of the unreconstructed face", "note": "Bonds cut: 9 Ru–Ru. It had 1 of its 1 ligand already.", "r²SCAN+rVV10": 6.97, "RPBE": 5.52, "rev-vdW-DF2": 7.16}], "agreement": {"margin": 0.03, "all methods": {"on_each_member's_sign": {"agree": 2, "disagree": 0}, "on_each_pair's_order": {"agree": 1, "disagree": 0}}, "RPBE against r²SCAN+rVV10": {"on_each_member's_sign": {"agree": 2, "disagree": 0}, "on_each_pair's_order": {"agree": 1, "disagree": 0}, "mean_difference": -1.42, "mean_absolute_difference_as_percent_of_the_mean_size": 19.6, "mean_absolute_difference_in_changes_between_members_as_percent_of_their_mean_size": 14.9}, "rev-vdW-DF2 against r²SCAN+rVV10": {"on_each_member's_sign": {"agree": 2, "disagree": 0}, "on_each_pair's_order": {"agree": 1, "disagree": 0}, "mean_difference": 0.175, "mean_absolute_difference_as_percent_of_the_mean_size": 2.4, "mean_absolute_difference_in_changes_between_members_as_percent_of_their_mean_size": 6.4}}}, {"quantity": "the energy to take off RuO₂F₂(g), in eV", "methods_and_checks": ["r²SCAN+rVV10. Each value is one local removal from the lowest structure that a search found, with ligands from within 5 Å. What stays behind was only relaxed, so a value is an upper bound, and can jump by several eV between members with the atom that was within reach and how well its hole heals. All the methods share those structures, so their agreement doesn't make such a jump a trend in etching. None has been checked against a measurement. RPBE and rev-vdW-DF2 are single points on the r²SCAN+rVV10 structures and lattice, and of those only rev-vdW-DF2 has dispersion. The cell keeps the untreated lattice, so a modified layer can be strained. Energies have no zero-point, thermal or spin–orbit terms, and none is a barrier."], "members": [{"member": "4.0 per nm², or 1/4 for each (1×1) cell of the unreconstructed face", "note": "Bonds cut: 5 Ru–O, 2 Ru–F and 9 Ru–Ru. It had 1 of its 4 ligands, and took 3 from other atoms.", "r²SCAN+rVV10": 8.81, "RPBE": 6.01, "rev-vdW-DF2": 8.04}, {"member": "7.9 per nm², or 1/2 for each (1×1) cell of the unreconstructed face", "note": "Bonds cut: 6 Ru–O, 9 Ru–Ru and 3 Ru–F. It had 1 of its 4 ligands, and took 3 from other atoms.", "r²SCAN+rVV10": 8.29, "RPBE": 4.79, "rev-vdW-DF2": 7.29}, {"member": "11.9 per nm², or 3/4 for each (1×1) cell of the unreconstructed face", "note": "Bonds cut: 5 Ru–O, 9 Ru–Ru and 1 Ru–F. It had 1 of its 4 ligands, and took 3 from other atoms.", "r²SCAN+rVV10": 6.19, "RPBE": 3.67, "rev-vdW-DF2": 5.58}, {"member": "15.9 per nm², or 1 for each (1×1) cell of the unreconstructed face", "note": "Bonds cut: 5 Ru–O, 1 Ru–Ru and 3 Ru–F. It had 3 of its 4 ligands, and took 1 from other atoms.", "r²SCAN+rVV10": 3.46, "RPBE": 0.65, "rev-vdW-DF2": 2.8}, {"member": "23.8 per nm², or 3/2 for each (1×1) cell of the unreconstructed face", "note": "Bonds cut: 3 Ru–F and 3 Ru–O. It had 3 of its 4 ligands, and took 1 from other atoms.", "r²SCAN+rVV10": 3.83, "RPBE": 2.0, "rev-vdW-DF2": 3.63}], "agreement": {"margin": 0.03, "all methods": {"on_each_member's_sign": {"agree": 5, "disagree": 0}, "on_each_pair's_order": {"agree": 10, "disagree": 0}}, "RPBE against r²SCAN+rVV10": {"on_each_member's_sign": {"agree": 5, "disagree": 0}, "on_each_pair's_order": {"agree": 10, "disagree": 0}, "mean_difference": -2.69, "mean_absolute_difference_as_percent_of_the_mean_size": 44.0, "mean_absolute_difference_in_changes_between_members_as_percent_of_their_mean_size": 23.9}, "rev-vdW-DF2 against r²SCAN+rVV10": {"on_each_member's_sign": {"agree": 5, "disagree": 0}, "on_each_pair's_order": {"agree": 10, "disagree": 0}, "mean_difference": -0.648, "mean_absolute_difference_as_percent_of_the_mean_size": 10.6, "mean_absolute_difference_in_changes_between_members_as_percent_of_their_mean_size": 11.6}}}, {"quantity": "the energy to take off RuOF₄(g), in eV", "methods_and_checks": ["r²SCAN+rVV10. Each value is one local removal from the lowest structure that a search found, with ligands from within 5 Å. What stays behind was only relaxed, so a value is an upper bound, and can jump by several eV between members with the atom that was within reach and how well its hole heals. All the methods share those structures, so their agreement doesn't make such a jump a trend in etching. None has been checked against a measurement. RPBE and rev-vdW-DF2 are single points on the r²SCAN+rVV10 structures and lattice, and of those only rev-vdW-DF2 has dispersion. The cell keeps the untreated lattice, so a modified layer can be strained. Energies have no zero-point, thermal or spin–orbit terms, and none is a barrier."], "members": [{"member": "7.9 per nm², or 1/2 for each (1×1) cell of the unreconstructed face", "note": "Bonds cut: 3 Ru–O, 9 Ru–F and 9 Ru–Ru. It had 1 of its 5 ligands, and took 4 from other atoms.", "r²SCAN+rVV10": 8.05, "RPBE": 4.65, "rev-vdW-DF2": 7.08}, {"member": "11.9 per nm², or 3/4 for each (1×1) cell of the unreconstructed face", "note": "Bonds cut: 1 Ru–O and 2 Ru–F. It had 5 of its 5 ligands already.", "r²SCAN+rVV10": 3.18, "RPBE": 1.0, "rev-vdW-DF2": 2.42}, {"member": "15.9 per nm², or 1 for each (1×1) cell of the unreconstructed face", "note": "Bonds cut: 1 Ru–Ru, 4 Ru–F and 2 Ru–O. It had 5 of its 5 ligands, but by the net change it left 1 of those behind, and took 1 from other atoms.", "r²SCAN+rVV10": 2.88, "RPBE": 1.03, "rev-vdW-DF2": 2.32}, {"member": "23.8 per nm², or 3/2 for each (1×1) cell of the unreconstructed face", "note": "Bonds cut: 2 Ru–F and 1 Ru–O. It had 5 of its 5 ligands already.", "r²SCAN+rVV10": 4.01, "RPBE": 1.76, "rev-vdW-DF2": 3.55}], "agreement": {"margin": 0.03, "all methods": {"on_each_member's_sign": {"agree": 4, "disagree": 0}, "on_each_pair's_order": {"agree": 5, "disagree": 0, "too_close_to_tell": 1}}, "RPBE against r²SCAN+rVV10": {"on_each_member's_sign": {"agree": 4, "disagree": 0}, "on_each_pair's_order": {"agree": 5, "disagree": 0, "too_close_to_tell": 1}, "mean_difference": -2.42, "mean_absolute_difference_as_percent_of_the_mean_size": 53.4, "mean_absolute_difference_in_changes_between_members_as_percent_of_their_mean_size": 28.9}, "rev-vdW-DF2 against r²SCAN+rVV10": {"on_each_member's_sign": {"agree": 4, "disagree": 0}, "on_each_pair's_order": {"agree": 6, "disagree": 0}, "mean_difference": -0.688, "mean_absolute_difference_as_percent_of_the_mean_size": 15.2, "mean_absolute_difference_in_changes_between_members_as_percent_of_their_mean_size": 10.6}}}, {"quantity": "the energy to take off RuF₃(g), in eV", "methods_and_checks": ["r²SCAN+rVV10. Each value is one local removal from the lowest structure that a search found, with ligands from within 5 Å. What stays behind was only relaxed, so a value is an upper bound, and can jump by several eV between members with the atom that was within reach and how well its hole heals. All the methods share those structures, so their agreement doesn't make such a jump a trend in etching. None has been checked against a measurement. RPBE and rev-vdW-DF2 are single points on the r²SCAN+rVV10 structures and lattice, and of those only rev-vdW-DF2 has dispersion. The cell keeps the untreated lattice, so a modified layer can be strained. Energies have no zero-point, thermal or spin–orbit terms, and none is a barrier."], "members": [{"member": "11.9 per nm², or 3/4 for each (1×1) cell of the unreconstructed face", "note": "Bonds cut: 1 Ru–O and 2 Ru–F. It had 3 of its 3 ligands already.", "r²SCAN+rVV10": 4.21, "RPBE": 2.71, "rev-vdW-DF2": 3.87}, {"member": "23.8 per nm², or 3/2 for each (1×1) cell of the unreconstructed face", "note": "Bonds cut: 1 Ru–O and 2 Ru–F. It had 3 of its 3 ligands already.", "r²SCAN+rVV10": 3.94, "RPBE": 2.3, "rev-vdW-DF2": 3.72}], "agreement": {"margin": 0.03, "all methods": {"on_each_member's_sign": {"agree": 2, "disagree": 0}, "on_each_pair's_order": {"agree": 1, "disagree": 0}}, "RPBE against r²SCAN+rVV10": {"on_each_member's_sign": {"agree": 2, "disagree": 0}, "on_each_pair's_order": {"agree": 1, "disagree": 0}, "mean_difference": -1.57, "mean_absolute_difference_as_percent_of_the_mean_size": 38.5, "mean_absolute_difference_in_changes_between_members_as_percent_of_their_mean_size": 51.9}, "rev-vdW-DF2 against r²SCAN+rVV10": {"on_each_member's_sign": {"agree": 2, "disagree": 0}, "on_each_pair's_order": {"agree": 1, "disagree": 0}, "mean_difference": -0.28, "mean_absolute_difference_as_percent_of_the_mean_size": 6.9, "mean_absolute_difference_in_changes_between_members_as_percent_of_their_mean_size": 44.4}}}]}